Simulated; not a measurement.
{"formula": "ScCr2B4", "space_group": "Immm", "property": "magnetic ground state among collinear orders", "method": {"name": "r²SCAN", "program": "dft", "known_error": "On metals of V to Ni other than oxides and halides in our tests, it told rightly whether a magnet has a net moment or is an antiferromagnet in 82 of 96, made strong magnets' net moments 14% too large on average, and gave moments to 13 of 22 that have no magnetic order. Its competing phases and elements may have used any of our builds. Put on one zero, their energies agreed within 0.13 meV per atom in nine of ten, but about one magnetic run in fifty ended in another state."}, "notes": ["The moments are spins alone, and a site's is that within a sphere whose radius is about 0.4 of its atom's shortest bond.", "r²SCAN puts the magnetic metals Cr, Fe and Co too low in energy beside many of their compounds, so one that has been made can seem unstable, most of all where that element is among its competing phases.", "Plain r²SCAN's moments in the antiferromagnetic metals that we tested were about right where the measured ones are large, but 1 to 2 μB too high where those are about 2 μB or less. Plain r²SCAN also gives moments, small or large, to many metals that have no magnetic order."], "caution": "Some of these results are doubtful; see the notes after them.", "structure": {"cell": {"a": 3.018, "b": 3.302, "c": 13.194}, "sites": [["Sc", "2a", 0, 0, 0], ["Cr", "4j", 0.5, 0, 0.1866], ["B", "4i", 0, 0, 0.4283], ["B", "4j", 0.5, 0, 0.3581]], "relaxed_in": "r²SCAN", "starting_structure": "a calculated one from the Alexandria database"}, "values": {"magnetic_order": "antiferromagnetic", "kind_of_order_is_decided_in_this_method": true, "net_moment_μB_per_formula_unit": 0.0, "site_moments_μB": {"Cr": [2.11, -2.11]}, "list_of_orders": [{"order": "the ground state's order (spins opposed in half of the Cr–Cr pairs at 2.79 Å, all at 3.02 Å, all at 3.30 Å and none at 4.92 Å)", "energy_meV_per_magnetic_atom": -125}, {"order": "spins opposed in all of the Cr–Cr pairs at 2.79 Å, none at 3.02 Å, none at 3.30 Å and all at 4.92 Å", "energy_meV_per_magnetic_atom": -108}, {"order": "spins opposed in half of the Cr–Cr pairs at 2.79 Å, all at 3.02 Å, all at 3.30 Å and all at 4.92 Å", "energy_meV_per_magnetic_atom": -78}, {"order": "spins opposed in half of the Cr–Cr pairs at 2.79 Å, all at 3.02 Å, none at 3.30 Å and none at 4.92 Å", "energy_meV_per_magnetic_atom": -70}, {"order": "parallel spins (1.4 μB on Cr)", "energy_meV_per_magnetic_atom": 0}]}, "ground_state": {"method": "r²SCAN", "program": "dft", "energy_above_hull_meV_per_atom": 76}, "notes_on_the_results": {"notes": ["By their coarse meshes of k-points, the list's energies can be several meV off.", "Spins are opposed in half of the Cr–Cr pairs at 2.79 Å and in all at 3.02 Å. The spins form alternating (110) layers, 2.2 Å apart.", "This is the lowest state found from 25 collinear starts. The list's distances and energies, per Cr, are from rougher runs with fewer k-points, on one structure close to the final one. With the two compared states relaxed and with the full k-points, this state lies 99 meV per Cr below parallel spins. The list leaves out further states, from −25 up.", "In its magnetic order, a distortion strains the crystal by up to 0.6%, which is averaged out in the structure that is given."]}}